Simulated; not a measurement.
{"formula": "ZnBe2Se3", "space_group": "Cc", "property": "point defect", "of": {"defect": "Be on Zn's site"}, "method": {"name": "r²SCAN supercell at one k-point, searched from several starting structures in PBEsol, corrected for its size, and set against HSE06's band edges", "program": "VASP 6.6.1, with our DFT code for the band edges and the permittivity, and pydefect 0.10.1 for the correction", "known_error": "This sort of defect wasn't checked systematically, but donors' levels deeper than 0.1 eV were 0.4 eV from measured ones on average, and anion vacancies' 0.6 eV; formation energies were 0.5 eV off for Schottky and Frenkel pairs, nearly all in halides, and a like calculation of neutral oxygen vacancies was 0.8 eV off."}, "notes": ["Charges from +2 to −2 were calculated, in a supercell of 48 atoms whose images lie 9.9 Å apart. There, at one mean-value k-point, away from Γ, VASP relaxed 17 defect structures with PBEsol, and then, with r²SCAN, the best at each charge that the defect held. A relaxation stops, often at its first step in the second functional, once it is predicted to gain under 4 meV more in the first or 8 meV in the second, and that gain is counted. One that runs out of steps may have up to 50 meV left. The size correction (after Kumagai and Oba) uses a static permittivity of 8.2 to 8.3 by axis.", "An electron that might trap itself beside it wasn't sought. Only the nearest neighbours are listed, so longer bonds may be left out. HSE06 often makes so wide a gap too narrow, by a few tenths of an eV or, in the widest, by over 2 eV, so levels may lie further from one edge or both than is given, and one just inside the true gap may be missed. The edges' error also passes into the formation energies of charged states, and of those with a shallow or localised carrier.", "The remaining notes are on the crystal's structure and ground state.", "The gap in r²SCAN is typically 20 to 30% too narrow, by our tests."], "structure": {"cell": {"a": 6.517, "b": 11.322, "c": 6.505, "beta": 109.1}, "sites": [["Zn", "4a", 0, 0.0863, 0], ["Be", "4a", -0.0002, 0.4167, 0.0014], ["Be", "4a", 0.002, 0.2543, 0.502], ["Se", "4a", 0.1047, 0.4183, 0.3682], ["Se", "4a", 0.1349, 0.2621, 0.8701], ["Se", "4a", 0.1394, 0.0951, 0.3934]], "relaxed_in": "r²SCAN", "starting_structure": "a calculated one from the Alexandria database"}, "values": {"host_band_gap_eV": 3.53, "stable_charges": [0], "transition_levels": [], "formation_energy_with_fermi_level_at_valence_band_top_eV": {"0": 0.04, "-2": 7.45}, "formation_energy_with_fermi_level_in_mid_gap_eV": 0.04, "growth_for_these_energies": {"favours_the_defect": "most", "chemical_potentials_from_elements_at_0_K_eV": {"Be": -0.18, "Zn": 0.0}, "in_equilibrium_with": ["the phases into which the crystal would decompose, in its place", "solid BeSe from the Materials Project", "solid ZnSe from the Materials Project"]}}, "ground_state": {"method": "r²SCAN", "program": "our DFT code", "energy_above_hull_meV_per_atom": 14, "magnetic_order": "none"}, "notes_on_the_results": {"notes": ["Aligned by the mean electrostatic potential, HSE06's valence-band top lies 0.33 eV below r²SCAN's, and its conduction-band bottom 0.08 eV above r²SCAN's, whose gap is 3.12 eV with the supercell's settings. Unless it is said below, a deep level stays put while those edges move, so its depth changes by that edge's shift.", "The defect is neutral at every Fermi level, with no level in the gap. No negative state was found to be stable in the gap (though the crossing (0/−2) lies only 0.17 eV inside the conduction band).", "At a charge of 0, it has 4 Se at 2.25 to 2.28 Å, where Zn had 4 Se at 2.43 Å.", "At a charge of −2 it or the atoms near it can rearrange, but the best such structure that was found misses being stable by 0.35 eV where it comes nearest: it has 1 Be at 2.25 Å, 3 Se at 2.26 Å and 1 Zn at 2.30 Å, where Zn had 4 Se at 2.43 Å (of which 1 Se is now 3.27 Å away), and lies 0.9 Å off the site, and one Be atom has moved 1.0 Å towards the defect's site.", "These energies put the crystal 14 meV per atom above its competing phases of other formulas, which is within the functional's error, so it is taken as level with them, which narrows the chemical potentials' range or fixes them."]}, "run_times": {"this_property": ["Our DFT code, r²SCAN single point (12 atoms, 36 k-points): 9 s on 4 vCPUs (Intel Xeon 6975P-C).", "Our DFT code, HSE06 single point with band energies (12 atoms, 3×3×3 k-mesh, bands at 3 k-points): 64 s on 16 vCPUs (Intel Xeon Platinum 8488C).", "Our DFT code, r²SCAN single point with band energies (12 atoms, 100 k-points, bands at 4 k-points): 15 s on 4 vCPUs (AMD EPYC 9R14).", "Our DFT code, r²SCAN DFPT Γ-point phonons, permittivity and Born charges with their ground state (12 atoms, 36 k-points, further k-points of its own for the field's response): 31 s on 16 vCPUs (AMD EPYC).", "pydefect, finite-size charge corrections, 14 runs: 2 s each on 4 vCPUs, summing to 28 s.", "Its runs, timed or not, include those on the perfect crystal, and any on an element, but not those behind its hull of competing phases."]}}